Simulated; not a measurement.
{"formula": "YMoN3", "space_group": "Ama2", "property": "electric field gradients and quadrupole couplings", "method": {"name": "r²SCAN", "program": "dft", "known_error": "In our tests on 74 crystals, 83 quadrupole couplings of various elements lay typically 10% from the measured ones, and within 25% four times in five, though small ones can be far off."}, "notes": ["The gradients are for atoms at rest. Vzz is the tensor's principal value of largest size. A coupling is the size of eQVzz/h, for the isotope's tabulated quadrupole moment Q (Stone, IAEA, INDC(NDS)-0833, 2021). A site's number counts its element's sites in the structure's order.", "The remaining notes are on the crystal's structure and ground state.", "The gap in r²SCAN is typically 20 to 30% too narrow, by our tests."], "structure": {"cell": {"a": 3.741, "b": 14.45, "c": 5.405}, "sites": [["Y", "4b", 0.25, 0.1676, 0], ["Mo", "4b", 0.25, 0.4114, 0.0508], ["N", "4b", 0.25, 0.0551, 0.6482], ["N", "4b", 0.25, 0.3028, 0.2301], ["N", "4b", 0.25, 0.3852, 0.7298]], "relaxed_in": "r²SCAN", "starting_structure": "a calculated one from the Alexandria database"}, "values": {"sites": {"Y": {"Vzz_1e21_V_per_m2": 8.72, "asymmetry": 0.45}, "Mo": {"Vzz_1e21_V_per_m2": 3.61, "asymmetry": 0.18, "isotope": "95Mo", "quadrupole_coupling_size_MHz": 1.92, "highest_NQR_line_MHz": 0.572}, "N1": {"Vzz_1e21_V_per_m2": -2.33, "asymmetry": 0.28, "Vzz_axis": "at 69° to its shortest bond (to Mo)", "isotope": "14N", "quadrupole_coupling_size_MHz": 1.15, "highest_NQR_line_MHz": 0.946}, "N2": {"Vzz_1e21_V_per_m2": 3.06, "asymmetry": 0.32, "Vzz_axis": "along a", "isotope": "14N", "quadrupole_coupling_size_MHz": 1.51, "highest_NQR_line_MHz": 1.25}, "N3": {"Vzz_1e21_V_per_m2": -2.07, "asymmetry": 0.2, "Vzz_axis": "at 16° to its shortest bond (to Mo)", "isotope": "14N", "quadrupole_coupling_size_MHz": 1.02, "highest_NQR_line_MHz": 0.819}}}, "ground_state": {"method": "r²SCAN", "program": "dft", "energy_above_hull_meV_per_atom": 34, "magnetic_order": "none"}, "notes_on_the_results": {"notes": ["By Löwdin's projections, N1's p orbital along the axis of Vzz holds 1.49 electrons, and the two across it 1.36 each on average; N2's p orbital along the axis of Vzz holds 1.31 electrons, and the two across it 1.42 each on average; N3's p orbital along the axis of Vzz holds 1.35 electrons, and the two across it 1.37 each on average. These counts move charge from anions to cations, so they compare only between sites with like neighbours, and to about 0.03 electron. In our tests an imbalance of under 0.2 electron followed the gradient poorly.", "The remaining notes are on the crystal's structure and ground state.", "The crystal lies 34 meV per atom above another structure of this formula, one from the Materials Project in space group C2/c."]}, "run_times": {"this_property": ["r²SCAN single point with electric field gradients (10 atoms, 280 k-points): 20 s on 4 vCPUs (AMD EPYC).", "r²SCAN single point (10 atoms, 280 k-points): 25 s on 4 vCPUs (AMD EPYC).", "Together these used 3.0 vCPU-minutes."]}}